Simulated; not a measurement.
{"formula": "K3AlP2", "space_group": "P-1", "property": "point defect", "of": {"defect": "Ba on K's site", "site": ["K", "2i", 0.31, 0.7624, 0.1821]}, "method": {"name": "HSE06 supercell at one k-point, with the atoms held where r²SCAN+rVV10 left them after a search in PBEsol, and corrected for its size", "program": "VASP 6.6.1, with our DFT code for the band gap and the permittivities, and pydefect 0.10.1 for the correction"}, "notes": ["Only the nearest neighbours are listed, so longer bonds may be left out."], "caution": "Some of these results are doubtful; see the notes after them.", "values": {"host_band_gap_eV": 1.41, "stable_charges": [1, 0], "further_charges_may_be_stable": true, "transition_levels": [{"charges": "+1/0", "above_valence_band_eV": null, "below_conduction_band_eV": null}]}, "structure": {"cell": {"a": 8.789, "b": 11.744, "c": 15.141, "alpha": 72.58, "beta": 73.25, "gamma": 71.86}, "sites": [["K", "2i", 0.0134, 0.3792, 0.0851], ["K", "2i", 0.0092, 0.425, 0.6597], ["K", "2i", 0.0367, 0.0813, 0.2432], ["K", "2i", 0.1552, 0.0842, 0.807], ["K", "2i", 0.1785, 0.9197, 0.4719], ["K", "2i", 0.2809, 0.2485, 0.8818], ["K", "2i", 0.31, 0.7624, 0.1821], ["K", "2i", 0.3222, 0.398, 0.194], ["K", "2i", 0.326, 0.6217, 0.482], ["K", "2i", 0.3371, 0.573, 0.7448], ["K", "2i", 0.4642, 0.9004, 0.6504], ["K", "2i", 0.4796, 0.1075, 0.0874], ["Al", "2i", 0.0927, 0.8574, 0.9912], ["Al", "2i", 0.1399, 0.2669, 0.4462], ["Al", "2i", 0.3434, 0.6114, 0.9904], ["Al", "2i", 0.3491, 0.2213, 0.5748], ["P", "2i", 0.0126, 0.7072, 0.6568], ["P", "2i", 0.0911, 0.6615, 0.1056], ["P", "2i", 0.1363, 0.1286, 0.5918], ["P", "2i", 0.1722, 0.0128, 0.0377], ["P", "2i", 0.2805, 0.7803, 0.8576], ["P", "2i", 0.3422, 0.3688, 0.4307], ["P", "2i", 0.406, 0.4092, 0.9604], ["P", "2i", 0.4954, 0.828, 0.318]], "relaxed_in": "r²SCAN+rVV10", "starting_structure": "a measured one from the Crystallography Open Database"}, "ground_state": {"method": "r²SCAN+rVV10", "program": "our DFT code", "energy_above_hull_meV_per_atom": 0, "magnetic_order": "none"}, "notes_on_the_results": {"notes": ["Charges from +1 to −1 were calculated, in a supercell of 96 atoms whose images lie 12.3 Å apart. There, at one mean-value k-point, away from Γ, VASP relaxed 13 defect structures with PBEsol, and then, with r²SCAN+rVV10, the best at each charge that the defect held. A relaxation stops, often at its first step in the second functional, once it is predicted to gain under 4 meV more in the first or 8 meV in the second, and that gain is counted. One that runs out of steps may have up to 50 meV left. The size correction (after Kumagai and Oba) uses a static permittivity of 8.7 to 13.0 by axis. Of three sites it is on the one that is lowest at a charge of +1, by 0.01 and 0.47 eV in PBEsol. Its other charges were started only there, and on another site its levels may differ. Of the twelve sites that K has, only three were calculated.", "VASP then ran HSE06 on three of the defect's structures and on the perfect cell, with the atoms held. Those are the states that were stable in r²SCAN or might become so, and the hybrid hasn't tested any other charge. The valence-band top is the perfect cell's highest level, moved by r²SCAN's step from its k-point to the true top, and the gap of 1.4 eV is HSE06's by our DFT code.", "A carrier is widely spread in the hybrid. In so small a cell its exchange with itself and the size correction then make its level too deep, so that isn't settled.", "As the Fermi level rises through the gap, the defect's charge goes from +1 to 0. (+1/0) isn't settled, and came out 1.30 eV above the valence-band top and 0.10 eV below the conduction-band bottom. No negative state was found to be stable in the gap (though the crossing (0/−1) lies only 0.05 eV inside the conduction band).", "Counting from the valence-band top, the study from r²SCAN+rVV10's energies, in the same gap, has (+1/0) not settled.", "At a charge of +1, it has 4 P at 3.09 to 3.29 Å, 1 K at 3.51 Å and 2 Al at 3.60 to 3.68 Å, where K had 4 P at 3.16 to 3.36 Å, 1 K at 3.42 Å and 2 Al at 3.63 to 3.73 Å. At a charge of 0, with one unpaired electron and 51% of the atoms' spin on two K, one Al and one P, it has 4 P at 3.11 to 3.30 Å, 1 K at 3.59 Å and 2 Al at 3.63 to 3.75 Å, where K had 4 P at 3.16 to 3.36 Å, 1 K at 3.42 Å and 2 Al at 3.63 to 3.73 Å.", "At a charge of 0 a carrier has a wide orbital, which in so small a cell gains up to 0.05 eV too much by exchange with itself, so it may be bound that much less. At a charge of 0 the structure wasn't relaxed in the hybrid, and may spread the electron too far in so polar a crystal, so its level may be deeper.", "At a charge of −1 the extra electrons spread widely from each of the search's usual starting structures that settled in PBEsol, whose conduction band lies too low. So four distorted starting structures were relaxed again at a k-point where that band lies 0.33 eV higher. None gave a settled structure with those electrons localised in the gap. A DX centre isn't ruled out.", "The remaining notes are on the crystal's structure and ground state.", "An estimate puts this formula's other structure higher. It rests on a stored DFT result in our DFT code's r²SCAN, shifted by a fit to the scale of our DFT code's r²SCAN+rVV10. Only the shift depends on a structure that a learned potential relaxed.", "At its size, the gap in r²SCAN+rVV10 is typically 20 to 40% too narrow, by our tests, and can be under half the real one."], "on_the_method": {"known_error": "Twenty donors' levels were 0.13 eV from measured ones on average, but the eight deeper than 0.1 eV were 0.3 off and the worst 1.2."}}, "run_times": {"this_property": ["Our DFT code, r²SCAN single point, 2 runs (48 atoms): 13 s (8 k-points) and 27 s (32 k-points) on 16 vCPUs (AMD EPYC).", "Our DFT code, r²SCAN single point with band energies, 3 runs (48 atoms): from 16 s (8 k-points, bands at 7 k-points) to 35 s (8 k-points, bands at 40 k-points) on 16 vCPUs, summing to 72 s.", "Our DFT code, HSE06 single point (48 atoms, 4 k-points): 3.8 min on 32 vCPUs (Intel Xeon).", "Our DFT code, r²SCAN DFPT Γ-point phonons, permittivity and Born charges with their ground state (48 atoms, 18 k-points, further k-points of its own for the field's response): 13 min on 16 vCPUs (Intel Xeon).", "pydefect, finite-size charge corrections, 19 runs: 2 to 3 s each on 4 vCPUs, summing to 42 s.", "Its runs, timed or not, include those on the perfect crystal, and the semilocal search for the defect's structures."]}}